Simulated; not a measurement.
{"formula": "NdOs4Sb12", "space_group": "Im-3", "property": "vacancy", "of": {"defect": "Nd vacancy", "charge": 0}, "method": {"name": "r²SCAN supercell, relaxed in a fixed cell", "program": "our DFT code", "known_error": "In 25 pure metals the vacancy's energy was 0.3 eV from the measured one on average and up to 1.1 eV off; no alloy or metallic compound was checked, and of magnetic compounds only two oxides, whose O vacancies were 0.3 and 0.9 eV too high."}, "notes": ["It is in a supercell of 51 atoms that repeats every 9.4 Å.", "The 4f electrons of Nd are held in the core, so their moments are left out, and their number can't change beside a vacancy.", "In the compound the chemical potential of Nd is at most its element's, and wherever it is lower, the vacancy costs less by as much.", "The values leave out spin–orbit coupling.", "The remaining notes are on the crystal's structure and ground state.", "Nd is calculated as trivalent, with its 4f electrons held in the core, so their moment and levels are left out. Its PAW file is pslibrary's, regenerated with an added f projector that was set by agreement with VASP.", "The ground state's values with spin–orbit coupling are our DFT code's without it, plus the changes that VASP finds in r²SCAN, since our DFT code can't add it with our PAW files that hold 4f electrons in the core."], "values": {"formation_energy_with_its_atom_put_in_its_element_eV": 3.69, "the_same_with_no_atom_moved_eV": 4.19, "element_as": "double hcp Nd (space group P6_3/mmc)", "change_of_net_moment_without_4f_moments_muB": 0.0}, "structure": {"cell": {"a": 9.362}, "sites": [["Nd", "2a", 0, 0, 0], ["Os", "8c", 0.25, 0.25, 0.25], ["Sb", "24g", 0, 0.1565, 0.3396]], "relaxed_in": "r²SCAN", "starting_structure": "a calculated one from the Materials Project"}, "ground_state": {"method": "r²SCAN", "program": "our DFT code", "energy_above_hull_meV_per_atom": 0, "magnetic_order_without_4f_moments": "none"}, "notes_on_the_results": {"notes": ["Relaxing moves the nearest atoms: 12 Sb by between 0.41 Å inwards and 0.01 Å outwards; 8 Os by 0.01 Å outwards.", "One Nd lies 8.1 Å away, about as far as the supercell reaches, yet its bond to one Sb, which is 5.9 Å from the defect, goes from 3.50 to 3.67 Å. So the distortion may be that of the defect and its copies together, and a lone one's may differ. A learned potential (PET-OMat) gave DFT its first guess. It finds the crystal itself ready to distort, which may be its own error, so it didn't look for other minima, and one may be lower. From the undistorted crystal, DFT reached the same energy.", "The remaining notes are on the crystal's structure and ground state.", "The ground state's Fermi level lies about 0.6 eV below a gap of about 0.4 eV, with 1 hole between them for every 17 atoms."]}, "run_times": {"this_property": ["The learned potential PET-OMat, relaxations of a supercell with a vacancy (50 atoms, 1 defect position): 47 s on 16 vCPUs (AMD EPYC).", "Our DFT code, r²SCAN relaxation in a fixed cell, 3 runs (15 k-points): from 28 s (51 atoms, 5 steps) to 46 s (50 atoms, 11 steps) on 16 vCPUs (AMD EPYC), summing to 1.9 min.", "Our DFT code, r²SCAN single point, 7 runs: from 19 s (50 atoms, 15 k-points) to 78 s (50 atoms, 144 k-points) on 16 vCPUs (AMD EPYC), summing to 4.4 min.", "Our DFT code, r²SCAN single point (17 atoms, 45 k-points): 20 s on 4 vCPUs (AMD EPYC).", "Together these used 1.9 vCPU-hours.", "Its runs, timed or not, include those on the perfect crystal, but not any shared ones behind its element's energy."]}}